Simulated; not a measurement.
{"formula": "V5Co8", "space_group": "R-3m", "property": "magnetic ground state among collinear orders", "method": {"name": "r²SCAN", "program": "dft", "known_error": "On metals of V to Ni other than oxides and halides in our tests, it told rightly whether a magnet has a net moment or is an antiferromagnet in 82 of 96, made strong magnets' net moments 14% too large on average, and gave moments to 13 of 22 that have no magnetic order. Its competing phases and elements may have used any of our builds. Put on one zero, their energies agreed within 0.13 meV per atom in nine of ten, but about one magnetic run in fifty ended in another state."}, "notes": ["The moments are spins alone, and a site's is that within a sphere whose radius is about 0.4 of its atom's shortest bond.", "A label such as V1 counts that element's sites, in the structure's order.", "Moments that are too large can reverse the polarisation's sign, as they do in iron.", "r²SCAN puts the magnetic metals Cr, Fe and Co too low in energy beside many of their compounds, so one that has been made can seem unstable, most of all where that element is among its competing phases.", "In our tests r²SCAN made most magnetic metals' net moments too large, a few by over half. A weak moment can be several times too large, and even a large one may not be real."], "caution": "Some of these results are doubtful; see the notes after them.", "values": {"magnetic_order": "ferrimagnetic", "kind_of_order_is_decided_in_this_method": true, "net_moment_μB_per_formula_unit": 9.76, "magnetisation_T": 0.74, "site_moments_μB": {"V1": -0.75, "V2": 0.91, "V3": -1.19, "Co1": 1.84, "Co2": 1.41}, "spin_polarisation_at_fermi_level_percent": -17, "list_of_orders": [{"order": "the ground state's order (spins opposed in all of the Co2–V1 pairs at 2.35 Å, none of the V3–V3 pairs at 2.47 Å, none of the Co2–V2 pairs at 2.57 Å and all of the Co1–V3 pairs at 2.57 Å)", "energy_meV_per_magnetic_atom": 0}, {"order": "spins opposed in all of the Co2–V1 pairs at 2.35 Å, all of the V3–V3 pairs at 2.47 Å, all of the Co2–V2 pairs at 2.57 Å and all of the Co1–V3 pairs at 2.57 Å", "energy_meV_per_magnetic_atom": 11.5}, {"order": "spins opposed in all of the V3–V3 pairs at 2.47 Å, half of the Co2–V2 pairs at 2.57 Å and all of the Co1–V3 pairs at 2.57 Å (0.3 to 1.3 μB on only 4/5 of the V)", "energy_meV_per_magnetic_atom": 16.0}]}, "structure": {"cell": {"a": 4.625, "c": 25.057}, "sites": [["V", "3a", 0, 0, 0], ["V", "6c", 0, 0, 0.163], ["V", "6c", 0, 0, 0.4506], ["Co", "6c", 0, 0, 0.3481], ["Co", "18h", 0.1627, 0.8373, 0.743]], "relaxed_in": "r²SCAN", "starting_structure": "a calculated one from the Open Quantum Materials Database"}, "ground_state": {"method": "r²SCAN", "program": "dft", "energy_above_hull_meV_per_atom": 120}, "notes_on_the_results": {"notes": ["By their coarse meshes of k-points, the list's energies can be several meV off.", "The polarisation is averaged over about 0.1 eV, and is negative since it favours the minority spin.", "Spins are parallel out to 2.26 Å, and opposed in all of the Co2–V1 pairs at 2.35 Å and in none of the Co2–Co2 pairs at 2.37 Å.", "This is the lowest state found from 75 collinear starts. The list's distances and energies, per V or Co atom, are from rougher runs with fewer k-points, on the structure relaxed from parallel spins. Some spins of a parallel start turned over by themselves, so there is no relaxed parallel state to compare with. The list leaves out further states, from +16.0 up."]}}